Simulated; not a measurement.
{"formula": "Rh2Cu2Zn3", "space_group": "R-3m", "property": "electric field gradients and quadrupole couplings", "method": {"name": "r²SCAN", "program": "dft", "known_error": "In our tests on 74 crystals, 83 quadrupole couplings of various elements lay typically 10% from the measured ones, and within 25% four times in five, though small ones can be far off."}, "notes": ["The gradients are for atoms at rest. Vzz is the tensor's principal value of largest size. A coupling is the size of eQVzz/h, for the isotope's tabulated quadrupole moment Q (Stone, IAEA, INDC(NDS)-0833, 2021). A site's number counts its element's sites in the structure's order."], "caution": "Some of these results are doubtful; see the notes after them.", "values": {"sites": {"Rh": {"Vzz_1e21_V_per_m2": -3.3, "asymmetry": 0.0}, "Cu": {"Vzz_1e21_V_per_m2": -1.55, "asymmetry": 0.0, "Vzz_axis": "along c (along its bonds to Rh and Zn)", "isotope": "63Cu", "quadrupole_coupling_size_MHz": 8.23, "highest_NQR_line_MHz": 4.11}, "Zn1": {"Vzz_1e21_V_per_m2": 2.14, "asymmetry": 0.0, "isotope": "67Zn", "quadrupole_coupling_size_MHz": 6.32, "highest_NQR_line_MHz": 1.9}, "Zn2": {"Vzz_1e21_V_per_m2": 2.69, "asymmetry": 0.0, "isotope": "67Zn", "quadrupole_coupling_size_MHz": 7.94, "highest_NQR_line_MHz": 2.38}}}, "structure": {"cell": {"a": 4.15, "c": 18.154}, "sites": [["Rh", "6c", 0, 0, 0.2843], ["Cu", "6c", 0, 0, 0.14], ["Zn", "3a", 0, 0, 0], ["Zn", "6c", 0, 0, 0.4295]], "relaxed_in": "r²SCAN", "starting_structure": "a calculated one from the Alexandria database"}, "ground_state": {"method": "r²SCAN", "program": "dft", "energy_above_hull_meV_per_atom": 89, "magnetic_order": "none"}, "notes_on_the_results": {"notes": ["By Löwdin's projections, Cu's d orbitals hold 9.80 electrons, and dxy + dx²−y² − (dxz + dyz)/2 − dz² is +0.01, with z along the axis of Vzz. These counts move charge from anions to cations, so they compare only between sites with like neighbours, and to about 0.03 electron. A positive imbalance makes Vzz more positive, but uneven p orbitals, which aren't counted, often outweigh it.", "At Rh, Zn1 and Zn2, a coarser mesh of k-points may change the gradient by up to a quarter, or by 0.04 × 10²¹ V/m² where it is small."]}, "run_times": {"this_property": ["r²SCAN single point with electric field gradients (7 atoms, 5,324 k-points): 16 s on 16 vCPUs (AMD EPYC).", "r²SCAN single point with electric field gradients (7 atoms, 2,646 k-points): 34 s on 4 vCPUs (AMD EPYC).", "r²SCAN single point (7 atoms, 1,323 k-points): 24 s on 4 vCPUs (AMD EPYC).", "Together these used 8.1 vCPU-minutes."]}}